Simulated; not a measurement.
{"formula": "Ra2EuBiO6", "space_group": "C2/m", "property": "electric field gradients and quadrupole couplings", "method": {"name": "r²SCAN", "program": "dft", "known_error": "In our tests on 74 crystals, none a known magnet or with a U, 83 quadrupole couplings lay typically 10% from the measured ones, but small ones can be far off, and in four salts with nearly degenerate d orbitals Fe's Mössbauer splittings were mostly 1.6 to 3 times too large."}, "notes": ["The gradients are for atoms at rest. Vzz is the tensor's principal value of largest size. A coupling is the size of eQVzz/h, for the isotope's tabulated quadrupole moment Q (Stone, IAEA, INDC(NDS)-0833, 2021, and for Bi arXiv:2503.19488). A site's number counts its element's sites in the structure's order. The gradients are calculated with harder PAW data than usual, which can change the gradients at elements other than Bi by about a tenth.", "Spin–orbit coupling is left out, which can move the gradients at and beside Eu and Bi. In our tests it moved some heavy elements' by next to nothing, and Bi's in Bi₂Se₃ by over half.", "The remaining notes are on the crystal's structure and ground state.", "Nearly all the compounds of Ra from which the hull is built are copies of like elements' compounds, so a missing competing phase is likelier than usual.", "r²SCAN puts Eu's filled 4f levels too high, which narrows the gap of a compound of divalent Eu or closes it, and its volume can be 5% too small. It also binds trivalent Eu too weakly, by about 0.6 eV for each Eu atom beyond its usual error, in our test against measurement.", "Beside the open 4f shell of trivalent Ce, Eu or Yb, the gap in r²SCAN usually opens at the 4f levels, and was 4 to 8 times too narrow in our tests on five oxides.", "r²SCAN can choose the wrong magnetic order, or give one to a crystal that really has none."], "caution": "Some of these results are doubtful; see the notes after them.", "values": {"sites": {"Ra": {"Vzz_1e21_V_per_m2": -1.58, "asymmetry": 0.56}, "Eu": {"Vzz_1e21_V_per_m2": null}, "Bi": {"Vzz_1e21_V_per_m2": -0.48, "asymmetry": 0.27, "Vzz_axis": "at 42° to its shortest bond (to O)", "isotope": "209Bi", "quadrupole_coupling_size_MHz": 4.89, "highest_NQR_line_MHz": 0.811}, "O1": {"Vzz_1e21_V_per_m2": 8.31, "asymmetry": 0.06, "isotope": "17O", "quadrupole_coupling_size_MHz": 5.14, "highest_NQR_line_MHz": 1.54}, "O2": {"Vzz_1e21_V_per_m2": 8.31, "asymmetry": 0.03, "isotope": "17O", "quadrupole_coupling_size_MHz": 5.14, "highest_NQR_line_MHz": 1.54}}}, "structure": {"cell": {"a": 10.716, "b": 6.193, "c": 6.2, "beta": 125.22}, "sites": [["Ra", "4i", 0.2499, 0, 0.7495], ["Eu", "2a", 0, 0, 0], ["Bi", "2d", 0, 0.5, 0.5], ["O", "4i", 0.2596, 0, 0.2388], ["O", "8j", 0.0105, 0.2593, 0.2704]], "relaxed_in": "r²SCAN", "starting_structure": "a guess, made by putting other elements into another crystal's structure, with its cell estimated from like compounds, by learned potentials and a fit to DFT's volumes"}, "ground_state": {"method": "r²SCAN", "program": "dft", "energy_above_hull_meV_per_atom": 0, "magnetic_order": "antiferromagnetic", "kind_of_order_is_decided_in_this_method": false}, "notes_on_the_results": {"notes": ["In 10²¹ V/m², Vzz comes out as +0.97 (asymmetry 0.99) at Eu. That isn't given as a value, since the f shell isn't half full, and this calculation can't be relied on for which of its orbitals are filled.", "By Löwdin's projections, Bi's p orbital along the axis of Vzz holds 0.57 electrons, and the two across it 0.57 each on average. These counts move charge from anions to cations, so they compare only between sites with like neighbours, and to about 0.03 electron. In our tests an imbalance of under 0.2 electron followed the gradient poorly.", "The gradients are those of the magnetic state, whose order, uneven filling of the orbitals or slight distortion can give a site a gradient or an asymmetry that the structure's symmetry forbids. Where it makes a site's atoms differ, the largest is given. Vzz runs from −1.58 to −1.12 at Ra and from +0.71 to +0.97 at Eu. An NQR line leaves out the hyperfine field of that order, which would split it.", "Where the asymmetry is near 1, Vzz's sign and axis say little.", "The remaining notes are on the crystal's structure and ground state.", "The crystal's relaxation began in space group R-3 with 10 atoms in the primitive cell, and didn't keep that symmetry.", "One compound that might be among its lowest competing phases, Ra₃Eu₄O₉ (structure by analogy, space group R3, with 16 atoms in its primitive cell), went uncalculated, so the energy above the hull may be too low.", "Its Eu has a moment of about 6 μB, which marks it as trivalent, or nearly so. The real trivalent ion has no moment in its ground state, since its orbital moment, which is left out here, cancels its spin. r²SCAN also puts its one empty majority-spin 4f level at or just above the Fermi level, which closes any real gap or makes it far too narrow.", "The magnetic order is undecided, since the lowest states are too close to rank with confidence.", "The gap depends on the order: in r²SCAN and on the same k-points, another state, with a net moment of 6.0 μB per formula unit, has a gap that is 0.14 eV narrower.", "The starting and relaxed structures are both distorted forms of one more symmetric crystal, but about different axes of it. The given structure, and any values by direction, are those of one domain of that distortion. A mixture of domains, or warmth, could average the distortion out. The calculated state has this space group only to within 0.03 Å."]}, "run_times": {"this_property": ["r²SCAN single point with electric field gradients, with its SCF unconverged (20 atoms, 108 k-points, spin-polarised, 800 eV cutoff): 6.9 min on 16 vCPUs (AMD EPYC).", "r²SCAN single point with electric field gradients (20 atoms, 108 k-points, spin-polarised, 800 eV cutoff): 6.7 min on 32 vCPUs (AMD EPYC).", "r²SCAN single point (20 atoms, 108 k-points, spin-polarised): 12 min on 16 vCPUs (Intel Xeon).", "Together these used 8.6 vCPU-hours."]}}